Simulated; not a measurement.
{"formula": "OsBr3Cl", "space_group": "Cc", "property": "electric field gradients and quadrupole couplings", "method": {"name": "r²SCAN+rVV10", "program": "dft", "known_error": "These runs use the DFT code's usual PAW data, as the ground state did."}, "notes": ["The gradients are for atoms at rest. Vzz is the tensor's principal value of largest size. A coupling is the size of eQVzz/h, for the isotope's tabulated quadrupole moment Q (Stone, IAEA, INDC(NDS)-0833, 2021). A site's number counts its element's sites in the structure's order.", "Spin–orbit coupling is left out, which can move the gradients at and beside Os. In our tests it moved some heavy elements' by next to nothing, and Bi's in Bi₂Se₃ by over half.", "We haven't compared a gradient at Os with measurement, so the known error doesn't cover it.", "The gradient at Os depends on how its open d shell is filled, which spin–orbit coupling, left out here, can change. In our tests on four salts of Fe with nearly degenerate d orbitals, the splittings were mostly 1.6 to 3 times too large.", "The remaining notes are on the crystal's structure and ground state.", "Without a U, the gap in r²SCAN+rVV10 of a compound with moments on an open d shell can be several times too narrow.", "The magnetic orders were compared without spin–orbit coupling, which is strong on Os, and can change which is lowest.", "r²SCAN+rVV10 can choose the wrong magnetic order, or give one to a crystal that really has none."], "caution": "The crystal's structure or ground state is in some doubt; see the notes after the results.", "structure": {"cell": {"a": 7.191, "b": 14.333, "c": 6.245, "beta": 123.47}, "sites": [["Os", "4a", 0, 0.068, 0], ["Br", "4a", 0.2345, 0.0621, 0.478], ["Br", "4a", 0.2506, 0.1815, 1.0008], ["Br", "4a", 0.2717, 0.4365, 0.0167], ["Cl", "4a", 0.2692, 0.3257, 0.495]], "relaxed_in": "r²SCAN+rVV10", "starting_structure": "a calculated one from the Alexandria database"}, "values": {"sites": {"Os": {"Vzz_1e21_V_per_m2": 23.9, "asymmetry": 0.55, "Vzz_axis": "towards a neighbouring Cl", "isotope": "189Os", "quadrupole_coupling_size_MHz": 498, "highest_NQR_line_MHz": 261}, "Br1": {"Vzz_1e21_V_per_m2": -34.3, "asymmetry": 0.43, "isotope": "79Br", "quadrupole_coupling_size_MHz": 256, "highest_NQR_line_MHz": 132}, "Br2": {"Vzz_1e21_V_per_m2": 41.5, "asymmetry": 0.37, "isotope": "79Br", "quadrupole_coupling_size_MHz": 310, "highest_NQR_line_MHz": 158}, "Br3": {"Vzz_1e21_V_per_m2": -38.1, "asymmetry": 0.31, "isotope": "79Br", "quadrupole_coupling_size_MHz": 284, "highest_NQR_line_MHz": 144}, "Cl": {"Vzz_1e21_V_per_m2": 17.2, "asymmetry": 0.21, "isotope": "35Cl", "quadrupole_coupling_size_MHz": 34.0, "highest_NQR_line_MHz": 17.1}}}, "ground_state": {"method": "r²SCAN+rVV10", "program": "dft", "energy_above_hull_meV_per_atom": 45, "magnetic_order": "antiferromagnetic"}, "notes_on_the_results": {"notes": ["By Löwdin's projections in the DFT code, Os's d orbitals hold 6.56 electrons, and dxy + dx²−y² − (dxz + dyz)/2 − dz² is +0.52, with z along the axis of Vzz. These counts move charge from anions to cations, so they compare only between sites with like neighbours, and to about 0.03 electron. A positive imbalance makes Vzz more positive, but uneven p orbitals, which aren't counted, often outweigh it.", "The gradients are those of the magnetic state, whose order, uneven filling of the orbitals or slight distortion can give a site a gradient or an asymmetry that the structure's symmetry forbids. Where it makes a site's atoms differ, the largest is given. Vzz runs from +22.2 to +23.9 at Os. An NQR line leaves out the hyperfine field of that order, which would split it.", "The remaining notes are on the crystal's structure and ground state.", "In its magnetic order, a distortion shifts atoms by up to 0.01 Å, which is averaged out in the structure that is given.", "By the formula's charges, its Os has four 5d electrons, and in an octahedron spin–orbit coupling usually leaves such an ion with no moment (J = 0). So the real crystal may well have no moments on Os, and no order of them. In our tests K₂OsBr₆ and Ba₂YIrO₆ kept their moments even with the coupling, though both are really non-magnetic (Warzanowski et al., doi:10.1103/PhysRevB.108.125120, 2023; and Hammerath et al., arXiv:1707.06027, 2017)."]}, "run_times": {"this_property": ["r²SCAN+rVV10 single point with electric field gradients (20 atoms, 80 k-points, spin-polarised): 57 s on 16 vCPUs (Intel Xeon).", "r²SCAN+rVV10 single point (20 atoms, 80 k-points, spin-polarised): 2.8 min on 16 vCPUs (Intel Xeon).", "Together these used 61 vCPU-minutes."]}}